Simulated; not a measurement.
{"formula": "Al2SiO4(OH)2", "space_group": "Pnma", "property": "the elastic constants, and the bulk, shear and Young's moduli", "method": {"name": "small strains, starting from the crystal as relaxed in vdW-DF2", "program": "VASP 6.6.1", "run_in": "vdW-DF2", "as_run": ["VASP strained the relaxed crystal, in vdW-DF2."], "in_general": "The cell is strained slightly along each independent direction, its atoms are relaxed, and the elastic constants are read from the stresses, in the ground state's own method and magnetic order. The moduli are Hill's means for a dense polycrystal at 0 K. They say how a perfect crystal gives at first, and nothing of when it yields or breaks. Our DFT code, VASP or ABINIT gives the forces and stresses, and our own scripts fit the constants to them. Outside our DFT code they also relax the atoms, and they correct VASP's stress for its cutoff.", "caveats": ["The real crystal has each H in one of two places at random. This is an ordered model of it."]}, "notes": ["VASP strained the relaxed crystal, in vdW-DF2."], "structure": {"cell": {"a": 9.134, "b": 8.729, "c": 4.761}, "sites": [["Al", "8d", 0.1306, 0.0805, 0.0948], ["H", "8d", 0.225, 0.1365, 0.5455], ["Si", "4c", 0.4401, 0.25, 0.897], ["O", "4c", 0.0315, 0.25, 0.299], ["O", "4c", 0.256, 0.25, 0.9333], ["O", "8d", 0.0083, 0.5961, 0.2097], ["O", "8d", 0.2483, 0.5614, 0.9055]], "relaxed_in": "vdW-DF2", "starting_structure": "a calculated one from the Open Quantum Materials Database"}, "values": {"bulk_modulus_in_GPa": 143, "shear_modulus_in_GPa": 98, "Young's_modulus_in_GPa": 239}, "notes_on_the_results": {"notes": ["Elastic constants in GPa (atoms relaxed under strains of about 1%, x along a and y in the plane of a and b): C₁₁ = 315, C₁₂ = 73.6, C₁₃ = 105, C₂₂ = 249, C₂₃ = 61.5, C₃₃ = 262, C₄₄ = 97.4, C₅₅ = 111, C₆₆ = 89.0.", "A polycrystal, by Hill's mean: bulk modulus 143 GPa, shear modulus 97.9 GPa, Young's modulus 239 GPa, Poisson's ratio 0.22."]}, "run_times": {"this_calculation": ["The learned potential PET-OMat, finite-difference Hessian to precondition DFT's relaxation, 7 runs (44 atoms): 17 to 21 s each on 4 vCPUs (AMD EPYC), summing to 2.2 min.", "VASP, vdW-DF2 relaxation in a fixed cell for the elastic constants, 7 runs (44 atoms, 54 k-points): from 4.7 min (3 steps) to 17 min (7 steps) on 32 vCPUs (AMD EPYC), summing to 86 min.", "Together these used 46 vCPU-hours."]}}